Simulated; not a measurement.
{"formula": "NiCl2", "space_group": "R-3m", "property": "relaxed structure and ground state", "method": {"name": "r²SCAN+D3", "program": "dft", "in_general": "The crystal is relaxed with density functional theory in a plane-wave PAW code, using r²SCAN+D3, with spin. That is r²SCAN, a meta-GGA functional, with the D3(BJ) correction for dispersion forces. DFT starts from a learned potential's guess (PET-MAD or PET-OMat) where that lies near the starting structure, and from the starting structure too where the guess goes far. A few collinear magnetic orders are tried wherever a moment survives, and the relaxation keeps the starting symmetry unless such an order lowers it. All this is at 0 K, for perfectly ordered crystals, without zero-point energy, spin–orbit coupling or a Hubbard U. D3 adds an attraction between pairs of atoms, whose strength goes by their elements and their numbers of neighbours. It is used with Becke–Johnson damping and without its three-body term. D4 has one, but its pair terms differ too, since they depend on charges and have other fitted numbers. In the binding between layers, chains or molecules, that difference outweighed the triples in about half of 38 crystals that we compared. For some elements the pairs' strength can change abruptly with the number of neighbours, which put steps of up to 75 meV per atom in the energies of their measured crystals as we scaled the cells. Such steps turned up with Cr, Mn, Fe, Co, Ni, Ge, Mo, Tc, Ru, Pd, In, Sn, W, Re, Tl and Pb, though seldom with some of them."}, "notes": ["The dispersion term of r²SCAN+D3 can change abruptly with an atom's number of neighbours. As we scaled measured crystals' cells, this put steps of up to 15 meV per atom in the energies of some with Ni. We didn't check this crystal or its elements' references for such a step. One could make its cell and energy wrong."], "values": {"volume_Å3_per_atom": 19.72, "density_g_per_cm3": 3.64, "formation_energy_eV_per_atom": -1.107, "band_gap_eV": 2.35, "least_direct_gap_eV": 2.53, "magnetic_order": "antiferromagnetic", "net_spin_moment_μB_per_formula_unit": 0.0, "largest_atomic_spin_moment_μB": 1.59}, "structure": {"cell": {"a": 3.452, "c": 17.197}, "sites": [["Ni", "3a", 0, 0, 0], ["Cl", "6c", 0, 0, 0.2567]], "relaxed_in": "r²SCAN+D3", "starting_structure": "a measured one from the Crystallography Open Database", "before_relaxation": {"space_group": "R-3m", "cell": {"a": 3.483, "c": 17.4}, "sites": [["Ni", "3a", 0, 0, 0], ["Cl", "6c", 0, 0, 0.2551]]}}, "measured": ["Measured at an unlisted temperature: a = 3.483 Å and c = 17.400 Å (Ferrari et al., Acta Crystallographica 16, 846, 1963; COD 2310380). The relaxed volume is 2.9% smaller. In the measured cell, the relaxed fractional coordinates put every atom within 0.03 Å of its measured place."], "notes_on_the_results": {"notes": ["Relaxed NiCl₂: space group R-3m, 3 atoms in the primitive cell, 19.72 Å³ per atom, 3.64 g/cm³", "Neighbours: Ni has 6 Cl at 2.39 Å [NiCl₆ octahedron]. Cl has 3 Ni at 2.39 Å. The shortest Ni–Ni distance is 3.45 Å.", "The strongest bonds, judged by their lengths, form layers, and the shortest contact between those is Cl–Cl at 3.68 Å.", "Formation energy: −1.107 eV per atom, from ferromagnetic fcc Ni (space group Fm-3m) and Cl₂ molecules.", "Magnetism: antiferromagnetic, with no net moment. Spins are parallel out to 5.98 Å, and opposed in all of the Ni–Ni pairs at 6.07 Å and in none at 6.90 Å. The spins form alternating (001) layers, 5.7 Å apart. The moments within atomic spheres, whose radii are about 0.4 of each atom's shortest bond and so grow with it, are Ni ±1.59, Cl ±0.17 μB.", "This is the lowest state found from eight collinear starts. On the structure relaxed from parallel spins, rougher runs with fewer k-points give the states these energies in meV per Ni, by the share of Ni–Ni pairs that are opposed: this order (none at 3.45 Å, none at 5.98 Å and all at 6.08 Å), −1.9; parallel, 0; 1/3 at 3.45 Å, 2/3 at 5.98 Å and 1/6 at 6.08 Å, +5.9; 2/3 at 3.45 Å, 1/3 at 5.98 Å and 1/3 at 6.08 Å, +16.8. With each relaxed and with the full k-points, this state lies 2.0 meV per Ni below parallel spins. The list leaves out further states, from +17.6 up.", "Band gap (r²SCAN+D3): 2.35 eV, indirect. The least direct gap is 2.53 eV. That is in the zone of the magnetic cell, which is twice as large as the crystal's primitive cell and folds its bands."]}, "run_times": {"this_calculation": ["r²SCAN+D3 single point, 11 runs: from 1 s (3 atoms, 108 k-points, light settings) to 15 s (12 atoms, 64 k-points, spin-polarised, light settings) on 4 vCPUs, summing to 55 s.", "r²SCAN+D3 relaxation, 3 runs (3 atoms, spin-polarised): from 7 s (196 k-points, 2 steps) to 19 s (196 k-points, 9 steps) on 4 vCPUs (AMD EPYC), summing to 38 s.", "r²SCAN+D3 relaxation (6 atoms, 392 k-points, spin-polarised, 7 steps): 23 s on 16 vCPUs (AMD EPYC).", "r²SCAN+D3 single point with band energies, 3 runs (6 atoms, 392 k-points, spin-polarised): from 16 s (bands at 26 k-points) to 27 s (bands at 60 k-points) on 4 vCPUs, summing to 63 s.", "s-dftd3, D3 dispersion energies at several volumes (3 atoms): 2 s on 4 vCPUs (AMD EPYC).", "Together these used 17 vCPU-minutes."]}}